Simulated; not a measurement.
{"series": "recombinative desorption, as the reaction changes (crystal: Si; face: (001)-2×1; cover of the other sites: H; site: two neighbouring top atoms that aren't dimerised, of which only the first reacts; top layers: with its top two layers of Ge)", "what_changes": "the reaction", "about": "These values are gathered from the members' own records, and the series may have further members that aren't given here. A pair of members is compared in the methods that have both. The methods disagree on it if two put it in opposite orders, each by more than any stated margin, and it's otherwise too close to tell if one is within that margin. Signs are counted likewise. A percentage is null where the mean size is within the margin. Agreement between methods doesn't show that they're right.", "quantities": [{"quantity": "the barrier from the lowest earlier minimum on the surface to the saddle, in eV", "methods_and_checks": ["Plane-wave PAW DFT on slabs in the DFT code, with no zero-point terms. A learned potential proposed the structures, r²SCAN+rVV10 converged them, and any other method is a single point on those. This sort of step missed our check against measurements. Against 6 measured barriers to the desorption of H₂ from Si, Ge and diamond, and of HCl and HBr from Ge, with zero-point terms added and the lowest of our mechanisms for each, r²SCAN+rVV10 was off by 0.33 eV on average (15% of their mean size), and too high in 4. On the same structures the error was 0.34 eV (15%) in HSE06-D3(BJ), 0.43 eV (19%) in rev-vdW-DF2, 0.49 eV (21%) in RPBE. Of 8 differences over 0.3 eV between those cases, r²SCAN+rVV10 had the right sign in 8, and was off by 0.63 eV (39%) on average. Most of the references rest on desorption peaks with an assumed prefactor, and are uncertain by about 15%. The largest misses, on diamond, are each for one mechanism. RPBE has no dispersion term, so can put a state that dispersion binds, as it does a large adsorbed molecule, far too high. The methods' agreement is therefore also counted without it. A value “on a cluster” is a hybrid's on the slab, corrected to the named method on a cluster that is cut from it, and so isn't independent of that hybrid's."], "members": [{"member": "Cl* + H* → HCl(g), with both atoms from the first of two neighbouring top atoms that aren't dimerised (GeH–Cl and GeH–H)", "r²SCAN+rVV10": 1.85, "CCSD(T) on a cluster": 2.11, "HSE06-D3(BJ)": 1.94, "rev-vdW-DF2": 1.59, "RPBE": 1.54, "ωB97M-V": 2.15}, {"member": "H* + H* → H₂(g), with both atoms from the first of two neighbouring top atoms that aren't dimerised (GeH–H and GeH–H)", "note": "Its own record lists a doubt.", "r²SCAN+rVV10": 1.67, "CCSD(T) on a cluster": 1.82, "HSE06-D3(BJ)": 1.73, "rev-vdW-DF2": 1.51, "RPBE": 1.57, "ωB97M-V": 1.82}], "agreement": {"margin": 0.03, "all methods but CCSD(T) on a cluster and RPBE": {"on_each_member's_sign": {"agree": 2, "disagree": 0}, "on_each_pair's_order": {"agree": 1, "disagree": 0}}, "all methods": {"on_each_member's_sign": {"agree": 2, "disagree": 0}, "on_each_pair's_order": {"agree": 0, "disagree": 0, "too_close_to_tell": 1}}, "HSE06-D3(BJ) against r²SCAN+rVV10": {"on_each_member's_sign": {"agree": 2, "disagree": 0}, "on_each_pair's_order": {"agree": 1, "disagree": 0}, "mean_difference": 0.075, "mean_absolute_difference_as_percent_of_the_mean_size": 4.3, "mean_absolute_difference_in_changes_between_members_as_percent_of_their_mean_size": 16.7}, "rev-vdW-DF2 against r²SCAN+rVV10": {"on_each_member's_sign": {"agree": 2, "disagree": 0}, "on_each_pair's_order": {"agree": 1, "disagree": 0}, "mean_difference": -0.21, "mean_absolute_difference_as_percent_of_the_mean_size": 11.9, "mean_absolute_difference_in_changes_between_members_as_percent_of_their_mean_size": 55.6}, "ωB97M-V against r²SCAN+rVV10": {"on_each_member's_sign": {"agree": 2, "disagree": 0}, "on_each_pair's_order": {"agree": 1, "disagree": 0}, "mean_difference": 0.225, "mean_absolute_difference_as_percent_of_the_mean_size": 12.8, "mean_absolute_difference_in_changes_between_members_as_percent_of_their_mean_size": 83.3}, "CCSD(T) on a cluster against r²SCAN+rVV10": {"on_each_member's_sign": {"agree": 2, "disagree": 0}, "on_each_pair's_order": {"agree": 1, "disagree": 0}, "mean_difference": 0.205, "mean_absolute_difference_as_percent_of_the_mean_size": 11.6, "mean_absolute_difference_in_changes_between_members_as_percent_of_their_mean_size": 61.1}, "RPBE against r²SCAN+rVV10": {"on_each_member's_sign": {"agree": 2, "disagree": 0}, "on_each_pair's_order": {"agree": 0, "disagree": 0, "too_close_to_tell": 1}, "mean_difference": -0.205, "mean_absolute_difference_as_percent_of_the_mean_size": 11.6, "mean_absolute_difference_in_changes_between_members_as_percent_of_their_mean_size": 116.7}}}, {"quantity": "the largest rise on the whole way from the reactants to the products, any desorption included, in eV", "methods_and_checks": ["Plane-wave PAW DFT on slabs in the DFT code, with no zero-point terms. A learned potential proposed the structures, r²SCAN+rVV10 converged them, and any other method is a single point on those. This sort of step missed our check against measurements. Against 6 measured barriers to the desorption of H₂ from Si, Ge and diamond, and of HCl and HBr from Ge, with zero-point terms added and the lowest of our mechanisms for each, r²SCAN+rVV10 was off by 0.33 eV on average (15% of their mean size), and too high in 4. On the same structures the error was 0.34 eV (15%) in HSE06-D3(BJ), 0.43 eV (19%) in rev-vdW-DF2, 0.49 eV (21%) in RPBE. Of 8 differences over 0.3 eV between those cases, r²SCAN+rVV10 had the right sign in 8, and was off by 0.63 eV (39%) on average. Most of the references rest on desorption peaks with an assumed prefactor, and are uncertain by about 15%. The largest misses, on diamond, are each for one mechanism. RPBE has no dispersion term, so can put a state that dispersion binds, as it does a large adsorbed molecule, far too high. The methods' agreement is therefore also counted without it. A value “on a cluster” is a hybrid's on the slab, corrected to the named method on a cluster that is cut from it, and so isn't independent of that hybrid's."], "members": [{"member": "Cl* + H* → HCl(g), with both atoms from the first of two neighbouring top atoms that aren't dimerised (GeH–Cl and GeH–H)", "r²SCAN+rVV10": 1.85, "CCSD(T) on a cluster": 2.11, "HSE06-D3(BJ)": 1.94, "rev-vdW-DF2": 1.59, "RPBE": 1.54, "ωB97M-V": 2.15}, {"member": "H* + H* → H₂(g), with both atoms from the first of two neighbouring top atoms that aren't dimerised (GeH–H and GeH–H)", "note": "Its own record lists a doubt.", "r²SCAN+rVV10": 1.67, "CCSD(T) on a cluster": 1.82, "HSE06-D3(BJ)": 1.73, "rev-vdW-DF2": 1.51, "RPBE": 1.57, "ωB97M-V": 1.82}], "agreement": {"margin": 0.03, "all methods but CCSD(T) on a cluster and RPBE": {"on_each_member's_sign": {"agree": 2, "disagree": 0}, "on_each_pair's_order": {"agree": 1, "disagree": 0}}, "all methods": {"on_each_member's_sign": {"agree": 2, "disagree": 0}, "on_each_pair's_order": {"agree": 0, "disagree": 0, "too_close_to_tell": 1}}, "HSE06-D3(BJ) against r²SCAN+rVV10": {"on_each_member's_sign": {"agree": 2, "disagree": 0}, "on_each_pair's_order": {"agree": 1, "disagree": 0}, "mean_difference": 0.075, "mean_absolute_difference_as_percent_of_the_mean_size": 4.3, "mean_absolute_difference_in_changes_between_members_as_percent_of_their_mean_size": 16.7}, "rev-vdW-DF2 against r²SCAN+rVV10": {"on_each_member's_sign": {"agree": 2, "disagree": 0}, "on_each_pair's_order": {"agree": 1, "disagree": 0}, "mean_difference": -0.21, "mean_absolute_difference_as_percent_of_the_mean_size": 11.9, "mean_absolute_difference_in_changes_between_members_as_percent_of_their_mean_size": 55.6}, "ωB97M-V against r²SCAN+rVV10": {"on_each_member's_sign": {"agree": 2, "disagree": 0}, "on_each_pair's_order": {"agree": 1, "disagree": 0}, "mean_difference": 0.225, "mean_absolute_difference_as_percent_of_the_mean_size": 12.8, "mean_absolute_difference_in_changes_between_members_as_percent_of_their_mean_size": 83.3}, "CCSD(T) on a cluster against r²SCAN+rVV10": {"on_each_member's_sign": {"agree": 2, "disagree": 0}, "on_each_pair's_order": {"agree": 1, "disagree": 0}, "mean_difference": 0.205, "mean_absolute_difference_as_percent_of_the_mean_size": 11.6, "mean_absolute_difference_in_changes_between_members_as_percent_of_their_mean_size": 61.1}, "RPBE against r²SCAN+rVV10": {"on_each_member's_sign": {"agree": 2, "disagree": 0}, "on_each_pair's_order": {"agree": 0, "disagree": 0, "too_close_to_tell": 1}, "mean_difference": -0.205, "mean_absolute_difference_as_percent_of_the_mean_size": 11.6, "mean_absolute_difference_in_changes_between_members_as_percent_of_their_mean_size": 116.7}}}, {"quantity": "the reaction energy, in eV", "methods_and_checks": ["Plane-wave PAW DFT on slabs in the DFT code, with no zero-point terms. A learned potential proposed the structures, r²SCAN+rVV10 converged them, and any other method is a single point on those. This sort of step missed our check against measurements. Against 6 measured barriers to the desorption of H₂ from Si, Ge and diamond, and of HCl and HBr from Ge, with zero-point terms added and the lowest of our mechanisms for each, r²SCAN+rVV10 was off by 0.33 eV on average (15% of their mean size), and too high in 4. On the same structures the error was 0.34 eV (15%) in HSE06-D3(BJ), 0.43 eV (19%) in rev-vdW-DF2, 0.49 eV (21%) in RPBE. Of 8 differences over 0.3 eV between those cases, r²SCAN+rVV10 had the right sign in 8, and was off by 0.63 eV (39%) on average. Most of the references rest on desorption peaks with an assumed prefactor, and are uncertain by about 15%. The largest misses, on diamond, are each for one mechanism. RPBE has no dispersion term, so can put a state that dispersion binds, as it does a large adsorbed molecule, far too high. The methods' agreement is therefore also counted without it. A value “on a cluster” is a hybrid's on the slab, corrected to the named method on a cluster that is cut from it, and so isn't independent of that hybrid's."], "members": [{"member": "Cl* + H* → HCl(g), with both atoms from the first of two neighbouring top atoms that aren't dimerised (GeH–Cl and GeH–H)", "r²SCAN+rVV10": 1.41, "CCSD(T) on a cluster": 1.51, "HSE06-D3(BJ)": 1.42, "rev-vdW-DF2": 1.11, "RPBE": 0.73, "ωB97M-V": 1.51}, {"member": "H* + H* → H₂(g), with both atoms from the first of two neighbouring top atoms that aren't dimerised (GeH–H and GeH–H)", "note": "Its own record lists a doubt.", "r²SCAN+rVV10": 0.85, "CCSD(T) on a cluster": 1.07, "HSE06-D3(BJ)": 0.89, "rev-vdW-DF2": 0.53, "RPBE": 0.36, "ωB97M-V": 1.03}], "agreement": {"margin": 0.03, "all methods but CCSD(T) on a cluster and RPBE": {"on_each_member's_sign": {"agree": 2, "disagree": 0}, "on_each_pair's_order": {"agree": 1, "disagree": 0}}, "all methods": {"on_each_member's_sign": {"agree": 2, "disagree": 0}, "on_each_pair's_order": {"agree": 1, "disagree": 0}}, "HSE06-D3(BJ) against r²SCAN+rVV10": {"on_each_member's_sign": {"agree": 2, "disagree": 0}, "on_each_pair's_order": {"agree": 1, "disagree": 0}, "mean_difference": 0.025, "mean_absolute_difference_as_percent_of_the_mean_size": 2.2, "mean_absolute_difference_in_changes_between_members_as_percent_of_their_mean_size": 5.4}, "rev-vdW-DF2 against r²SCAN+rVV10": {"on_each_member's_sign": {"agree": 2, "disagree": 0}, "on_each_pair's_order": {"agree": 1, "disagree": 0}, "mean_difference": -0.31, "mean_absolute_difference_as_percent_of_the_mean_size": 27.4, "mean_absolute_difference_in_changes_between_members_as_percent_of_their_mean_size": 3.6}, "ωB97M-V against r²SCAN+rVV10": {"on_each_member's_sign": {"agree": 2, "disagree": 0}, "on_each_pair's_order": {"agree": 1, "disagree": 0}, "mean_difference": 0.14, "mean_absolute_difference_as_percent_of_the_mean_size": 12.4, "mean_absolute_difference_in_changes_between_members_as_percent_of_their_mean_size": 14.3}, "CCSD(T) on a cluster against r²SCAN+rVV10": {"on_each_member's_sign": {"agree": 2, "disagree": 0}, "on_each_pair's_order": {"agree": 1, "disagree": 0}, "mean_difference": 0.16, "mean_absolute_difference_as_percent_of_the_mean_size": 14.2, "mean_absolute_difference_in_changes_between_members_as_percent_of_their_mean_size": 21.4}, "RPBE against r²SCAN+rVV10": {"on_each_member's_sign": {"agree": 2, "disagree": 0}, "on_each_pair's_order": {"agree": 1, "disagree": 0}, "mean_difference": -0.585, "mean_absolute_difference_as_percent_of_the_mean_size": 51.8, "mean_absolute_difference_in_changes_between_members_as_percent_of_their_mean_size": 33.9}}}]}